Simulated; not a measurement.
{"formula": "Hf2Nb3Ge4", "space_group": "Pnma", "property": "relaxed structure and formation energy", "method": {"name": "r²SCAN", "program": "dft", "known_error": "On alloys and other crystals with few anions or none in our tests, it missed measured formation enthalpies by 0.05 eV per atom and volumes by 1.5% on average. Its competing phases and elements may have used any of our builds. Put on one zero, their energies agreed within 0.13 meV per atom in nine of ten, but about one magnetic run in fifty ended in another state."}, "notes": ["A learned potential took the relaxation's first steps, and DFT finished it. No distortion of lower symmetry was looked for, except any that an order of spins or orbitals brings, so the crystal may be unstable against one.", "The values with spin–orbit coupling rest on a further run, with no atom moved. All the others leave it out.", "The hull is built from a list of measured and predicted phases of these elements, in the same method. Most of those were relaxed by a learned potential and then loosely by DFT, which in a few left the potential's cell as it was.", "In our tests the cohesive energies of 22 transition metals missed by 0.4 eV per atom on average, and a compound carries its elements' errors in proportion.", "The states at the Fermi level are averaged over about 0.1 eV.", "A label such as Nb1 counts that element's sites, in the structure's order.", "The formation energy is relative to hcp Hf, bcc Nb and diamond Ge.", "Our list of phases has no other structure of this formula, so none was compared."], "structure": {"cell": {"a": 6.803, "b": 13.192, "c": 6.942}, "sites": [["Hf", "8d", 0.0116, 0.0911, 0.1751], ["Nb", "4c", 0.1653, 0.25, 0.507], ["Nb", "8d", 0.1586, 0.6244, 0.3341], ["Ge", "4c", 0.0396, 0.25, 0.888], ["Ge", "4c", 0.3069, 0.25, 0.1505], ["Ge", "8d", 0.1836, 0.0401, 0.5386]], "relaxed_in": "r²SCAN", "before_relaxation": {"source": "a calculated one from the Materials Project", "space_group": "Pnma", "cell": {"a": 6.804, "b": 13.212, "c": 6.949}, "sites": [["Hf", "8d", 0.012, 0.091, 0.1755], ["Nb", "4c", 0.1654, 0.25, 0.5064], ["Nb", "8d", 0.1584, 0.6241, 0.3339], ["Ge", "4c", 0.0397, 0.25, 0.8889], ["Ge", "4c", 0.307, 0.25, 0.1508], ["Ge", "8d", 0.1842, 0.0399, 0.5384]]}}, "values": {"formation_energy_eV_per_atom": -0.694, "energy_above_hull_meV_per_atom": 0, "cohesive_energy_eV_per_atom": 5.98, "band_gap_eV": 0.0, "states_at_fermi_level_per_eV_per_atom": 0.4, "unenhanced_sommerfeld_coefficient_mJ_per_K2_per_mol_of_atoms": 0.95, "density_g_per_cm3": 9.87, "volume_Å3_per_atom": 17.31, "magnetic_order": "none", "formation_energy_with_spin_orbit_eV_per_atom": -0.695, "band_gap_with_spin_orbit_eV": 0.0, "states_at_fermi_level_with_spin_orbit_per_eV_per_atom": 0.4, "dimensions_of_bonding": 3, "is_polar": false, "nearest_neighbours_Å": {"Ge–Ge": 2.57, "Nb–Ge": 2.57, "Hf–Ge": 2.76}, "neighbours": {"Hf": "7 Ge at 2.76 to 2.95 Å, 4 Nb (1 at 3.21, 2 at 3.29 and 1 at 3.40 Å) and 3 Hf (1 at 3.42 and 2 at 3.56 Å)", "Nb1": "6 Ge at 2.65 to 2.78 Å, 4 Nb (2 at 2.97 and 2 at 3.06 Å) and 4 Hf (2 at 3.29 and 2 at 3.40 Å)", "Nb2": "6 Ge at 2.57 to 2.76 Å, 3 Nb (1 at 2.97, 1 at 3.06 and 1 at 3.31 Å) and 2 Hf at 3.21 and 3.29 Å", "Ge1": "1 Ge at 2.57 Å, 6 Nb at 2.63 to 2.78 Å and 2 Hf at 2.90 Å", "Ge2": "1 Ge at 2.57 Å, 4 Nb (1 at 2.66, 1 at 2.67 and 2 at 2.76 Å) and 4 Hf (2 at 2.79 and 2 at 2.91 Å)", "Ge3": "4 Nb at 2.57 to 2.78 Å, 4 Hf (1 at 2.76, 2 at 2.86 and 1 at 2.95 Å) and 1 Ge at 2.76 Å"}, "lowest_mixture_of_other_formulas": [{"formula": "Hf3Nb2Ge4", "space_group": "Pnma", "share_of_atoms": 0.667, "formation_energy_eV_per_atom": -0.715, "structure_is_from": "the Materials Project"}, {"formula": "Nb5Ge3", "space_group": "I4/mcm", "share_of_atoms": 0.254, "formation_energy_eV_per_atom": -0.555, "structure_is_from": "Alexandria"}, {"formula": "NbGe2", "space_group": "P6_222", "share_of_atoms": 0.079, "formation_energy_eV_per_atom": -0.329, "structure_is_from": "the Materials Project"}], "energy_above_that_mixture_meV_per_atom": -50}, "notes_on_the_results": {"notes": ["The relaxed crystal is itself among the listed phases, one from the Materials Project, and the Materials Project or the COD lists a sample in its space group.", "No lower state came from starting with parallel or opposed spins."]}, "run_times": {"relaxation_and_ground_state": ["The learned potential PET-MAD, first guess at the structure, which DFT may not use (36 atoms): 15 s on 4 vCPUs (AMD EPYC).", "r²SCAN single point, 14 runs: from 17 s (36 atoms, 64 k-points, light settings) to 99 s (72 atoms, 32 k-points, spin-polarised, light settings) on 16 vCPUs (AMD EPYC), summing to 9.9 min.", "r²SCAN relaxation (36 atoms, 64 k-points, 5 steps): 47 s on 16 vCPUs (AMD EPYC).", "r²SCAN single point with band energies (36 atoms, 72 k-points, bands at 107 k-points): 73 s on 16 vCPUs (AMD EPYC).", "r²SCAN single point with density of states (36 atoms, 54 k-points, 432-point k-mesh for the density of states): 66 s on 16 vCPUs (AMD EPYC).", "r²SCAN+SOC single point with density of states (36 atoms, 54 k-points, 432-point k-mesh for the density of states): 4.5 min on 16 vCPUs (AMD EPYC).", "Together these used 4.7 vCPU-hours."]}}